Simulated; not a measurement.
{"formula": "CaFe2Si2B", "space_group": "P4/mmm", "property": "electric field gradients and quadrupole couplings", "method": {"name": "r²SCAN", "program": "dft", "known_error": "In our tests on 74 crystals, none a known magnet or with a U, 83 quadrupole couplings lay typically 10% from the measured ones, but small ones can be far off, and in four salts with nearly degenerate d orbitals Fe's Mössbauer splittings were mostly 1.6 to 3 times too large."}, "notes": ["The gradients are for atoms at rest. Vzz is the tensor's principal value of largest size. A coupling is the size of eQVzz/h, for the isotope's tabulated quadrupole moment Q (Stone, IAEA, INDC(NDS)-0833, 2021).", "The gradients are those of the magnetic state, whose order, uneven filling of the orbitals or slight distortion can give a site a gradient or an asymmetry that the structure's symmetry forbids. Where it makes a site's atoms differ, the largest is given. An NQR line leaves out the hyperfine field of that order, which would split it.", "The remaining notes are on the crystal's structure and ground state.", "r²SCAN puts the magnetic metals Cr, Fe and Co too low in energy beside many of their compounds, so one that has been made can seem unstable, most of all where that element is among its competing phases.", "r²SCAN can give a metal moments that are too large, or that the real one lacks, and can choose the wrong order."], "caution": "Some of these results are doubtful; see the notes after them.", "structure": {"cell": {"a": 3.973, "c": 5.231}, "sites": [["Ca", "1a", 0, 0, 0], ["Fe", "2e", 0, 0.5, 0.5], ["Si", "2h", 0.5, 0.5, 0.2397], ["B", "1b", 0, 0, 0.5]], "relaxed_in": "r²SCAN", "starting_structure": "a calculated one from the Alexandria database"}, "values": {"sites": {"Ca": {"Vzz_1e21_V_per_m2": -2.09, "asymmetry": 0.0, "isotope": "43Ca", "quadrupole_coupling_size_MHz": 2.06, "highest_NQR_line_MHz": 0.441}, "Fe": {"Vzz_1e21_V_per_m2": 3.91, "asymmetry": 0.6}, "Si": {"Vzz_1e21_V_per_m2": 1.84, "asymmetry": 0.0}, "B": {"Vzz_1e21_V_per_m2": 1.69, "asymmetry": 0.0, "Vzz_axis": "along c", "isotope": "11B", "quadrupole_coupling_size_MHz": 1.66, "highest_NQR_line_MHz": 0.828}}}, "ground_state": {"method": "r²SCAN", "program": "dft", "energy_above_hull_meV_per_atom": 100, "magnetic_order": "antiferromagnetic"}, "notes_on_the_results": {"notes": ["By Löwdin's projections, B's p orbital along the axis of Vzz holds 0.74 electrons, and the two across it 0.94 each on average. These counts move charge from anions to cations, so they compare only between sites with like neighbours, and to about 0.03 electron. In our tests an imbalance of under 0.2 electron followed the gradient poorly.", "At Ca, Fe and Si, a coarser mesh of k-points may change the gradient by up to a quarter, or by 0.04 × 10²¹ V/m² where it is small."]}, "run_times": {"this_property": ["r²SCAN single point with electric field gradients, 2 runs (12 atoms, spin-polarised): 12 s (588 k-points) and 24 s (1,152 k-points) on 16 vCPUs.", "r²SCAN single point (12 atoms, 588 k-points, spin-polarised): 14 s on 16 vCPUs (AMD EPYC).", "Together these used 13 vCPU-minutes."]}}